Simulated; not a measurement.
{"formula": "Sc3WFe8", "space_group": "R3m", "property": "magnetic ground state among collinear orders", "method": {"name": "r²SCAN", "program": "dft", "known_error": "On metals of V to Ni other than oxides and halides in our tests, it told rightly whether a magnet has a net moment or is an antiferromagnet in 82 of 96, made strong magnets' net moments 14% too large on average, and gave moments to 13 of 22 that have no magnetic order. Its competing phases and elements may have used any of our builds. Put on one zero, their energies agreed within 0.13 meV per atom in nine of ten, but about one magnetic run in fifty ended in another state."}, "notes": ["The moments are spins alone, and a site's is that within a sphere whose radius is about 0.4 of its atom's shortest bond.", "A label such as Sc1 counts that element's sites, in the structure's order.", "The values with spin–orbit coupling rest on a further run, with no atom moved and the spins started along c. All the others leave it out.", "The polarisation is averaged over about 0.1 eV.", "Moments that are too large can reverse the polarisation's sign, as they do in iron.", "r²SCAN puts the magnetic metals Cr, Fe and Co too low in energy beside many of their compounds, so one that has been made can seem unstable, most of all where that element is among its competing phases.", "In our tests r²SCAN made most magnetic metals' net moments too large, a few by over half. A weak moment can be several times too large, and even a large one may not be real.", "The magnetic orders were compared without spin–orbit coupling, which is strong on W, and can change which is lowest."], "caution": "Some of these results are doubtful; see the notes after them.", "structure": {"cell": {"a": 4.922, "c": 24.1}, "sites": [["Sc", "3a", 0, 0, 0], ["Sc", "3a", 0, 0, 0.1255], ["Sc", "3a", 0, 0, 0.5012], ["W", "3a", 0, 0, 0.6252], ["Fe", "3a", 0, 0, 0.3126], ["Fe", "3a", 0, 0, 0.8129], ["Fe", "9b", 0.1657, 0.8343, 0.898], ["Fe", "9b", 0.1674, 0.8326, 0.3942]], "relaxed_in": "r²SCAN", "starting_structure": "a calculated one from the Alexandria database"}, "values": {"magnetic_order": "ferrimagnetic", "kind_of_order_is_decided_in_this_method": true, "net_moment_μB_per_formula_unit": 14.72, "magnetisation_T": 1.02, "site_moments_μB": {"Sc1": -0.48, "Sc2": -0.67, "Sc3": -0.59, "W": -0.88, "Fe1": 2.44, "Fe2": 2.51, "Fe3": 2.48, "Fe4": 2.48}, "spin_polarisation_at_fermi_level_percent": 10, "with_spin_orbit": {"sizes_of_spin_moments_μB": {"Sc": {"from": 0.48, "to": 0.66}, "W": 0.87, "Fe": 2.48}, "net_spin_moment_μB_per_formula_unit": 14.76}, "without_it_on_the_same_k_points": {"sizes_of_spin_moments_μB": {"Sc": {"from": 0.48, "to": 0.67}, "W": 0.89, "Fe": 2.48}, "net_spin_moment_μB_per_formula_unit": 14.76}, "list_of_orders": [{"order": "parallel spins on Fe1, Fe2, Fe3 and Fe4 with Sc2, Sc3 and W opposed", "energy_meV_per_magnetic_atom": 0}, {"order": "spins opposed in all of the Fe1–Fe3 pairs at 2.42 Å, none of the Fe1–Fe4 pairs at 2.43 Å, none of the Fe2–Fe3 pairs at 2.49 Å and none of the Fe2–Fe4 pairs at 2.50 Å", "energy_meV_per_magnetic_atom": 32}, {"order": "spins opposed in none of the Fe1–Fe3 pairs at 2.42 Å, all of the Fe1–Fe4 pairs at 2.43 Å, none of the Fe2–Fe3 pairs at 2.49 Å and none of the Fe2–Fe4 pairs at 2.50 Å", "energy_meV_per_magnetic_atom": 44}]}, "ground_state": {"method": "r²SCAN", "program": "dft", "energy_above_hull_meV_per_atom": 61}, "notes_on_the_results": {"notes": ["By their coarse meshes of k-points, the list's energies can be several meV off.", "This is the lowest state found from 23 collinear starts. The list's distances and energies, per Fe, are from rougher runs with fewer k-points, on the structure relaxed from parallel spins. With the two compared states relaxed and with the full k-points, the best other state whose large spins aren't parallel lies 29 meV per Fe higher. The best other state turns over less often than the simplest orders do, as with two layers up and two down, or unevenly, as with one spin in four. Against parallel spins, the lowest of the simplest lies at +99 meV per Fe with the full k-points. The list leaves out further states, from +92 up."]}}